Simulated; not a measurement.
{"reaction": "W(CO)5(PH3) → W(CO)5 + PH3", "what": "Loss of PH3 from pentacarbonyl(phosphine)tungsten as a neutral molecule, in the gas", "ligands": {"CO": "carbonyl", "PH3": "phosphine"}, "about": "Each species is calculated as one uncharged molecule in vacuum, in its lowest form found, whatever its form in a real solid, liquid or vapour. Molecules are chosen to fill series, and some have never been made.", "series": ["Loss of PH3 from M(CO)5(PH3) as a neutral molecule, in the gas", "Loss of L from W(CO)5L as a neutral molecule, in the gas"], "method": {"program": "The DFT code, in Gaussian basis sets, with all electrons and scalar relativity (X2C).", "structures": "Shapes, conformers and spins were searched with the learned potential OrbMol-v2. The lowest few of each spin were then relaxed in PBE0-D3(BJ), which also gave the harmonic vibrations. That used x2c-TZVPPall on C and H, and the energies' basis on other atoms.", "energies": "Single points on those structures, each with a search for lower electronic states, in x2c-TZVPPall (quadruple zeta from K on) with added diffuse functions, and with no counterpoise correction. Open shells are unrestricted, and so is a singlet where that lowers it. Each species has the spin that is lowest in ωB97M-V, which is the main method. ωB97M(2) is a double hybrid. Its second-order term can fail badly for a partly filled d shell, above all in the first row.", "CCSD(T)": "On restricted Hartree–Fock orbitals, in x2c-TZVPPall, plus MP2's change on going to x2c-QZVPPall with added diffuse functions. Hf to Hg instead have cc-pwCVTZ-PP and cc-pwCVQZ-PP, with core potentials. The valence is correlated, with any shells just under it, and the rest is frozen. It isn't extrapolated to a complete basis.", "thermal_terms": "An ideal gas at 1 bar, of rigid rotors with PBE0-D3(BJ)'s unscaled harmonic vibrations. The entropy of modes under about 100 cm⁻¹ is damped by Grimme's formula. Only one conformer counts, so entropies and free energies of floppy molecules are rough. All the methods share these terms, and the spin–orbit shift.", "charges_and_bond_orders": "Intrinsic charges and spin populations come from the DFT code's own form of intrinsic atomic orbitals, and bond orders are Wiberg–Mayer indices in similar orbitals.", "spin_orbit_coupling": "Its shift is that of self-consistent two-component PBE0, in a triple-zeta basis with spin–orbit core potentials on heavy atoms. A light degenerate radical has its first-order lowering instead, and a free F, Cl or Br atom has its hydride's shift plus that lowering (an atom's from the DFT code's built-in PBE atom)."}, "check_against_measurements": "On 25 measured binding enthalpies of neutral ligands (mostly CO on transition metals, and amines and ethers on group 13), ωB97M-V is off by a mean of 13 kJ/mol (12%), and misses the marks that were set beforehand. Its changes between like molecules are 52% off, and 23 of the 27 clear ones have the right sign. The other methods' mean errors are PBE0-D3(BJ) 14% (a miss), r²SCAN-D4 17% (a miss), ωB97M(2) 27% (a miss), CCSD(T) 9.9% on 18. CCSD(T)'s leaves out 2 cases with a free Cu atom or opposed spins, withheld by a rule made after this check showed that such values can be far off.", "check_of_the_search": "Of 139 random reactions that were searched again, with 2.5 times the effort and other random starts, 0 of 263 species and 2 of 32 saddles came out over 4 kJ/mol lower. The largest fall in a barrier was 41 kJ/mol (13%). The reaction enthalpies moved by a mean of 0.1 kJ/mol (0.04%). That leaves out 1 whose repeat hadn't ended.", "products_less_reactants": {"enthalpy_at_298_K_kJ_per_mol": {"ωB97M-V": 161.8, "PBE0-D3(BJ)": 169.6, "r²SCAN-D4": 159.3, "ωB97M(2)": 173.1, "CCSD(T)": 163.1}, "agreement": "The 5 values agree on its sign. They span 14 kJ/mol, or 9% of ωB97M-V's.", "its_parts_kJ_per_mol": {"ωB97M-V electronic energy": 171.4, "spin–orbit shift": -1.0, "PBE0-D3(BJ) zero-point energy": -10.0, "heating to 298 K": 1.3}, "PBE0-D3(BJ)_entropy_at_298_K_J_per_mol_K": 146, "ωB97M-V_Gibbs_energy_at_1_bar_kJ_per_mol": {"298 K": 118, "500 K": 87, "700 K": 56}, "D3(BJ)_dispersion's_part_of_PBE0's_value_kJ_per_mol": 17.1}, "the_broken_bond_in_PBE0-D3(BJ)": {"ligand": "PH3", "distances_Å": {"W–P": 2.474}, "bond_order": 0.51, "relaxed_force_constant_N_per_m": 144, "ligand's_intrinsic_charge_e": 0.24, "ligand's_Bader_charge_e": 0.07, "electronic_energy_to_part_the_unrelaxed_fragments_kJ_per_mol": 188, "their_relaxation_afterwards_kJ_per_mol": {"the rest": -7, "the ligand": -3}}, "ceilings_on_the_rate": {"method": "A rough ceiling, as no path was searched: the equilibrium constant, times the rate at which the two products would rejoin if every collision of hard spheres 5 Å across did so, and at most kT/h. A barrier to rejoining, a change of spin or the need to line up makes the real rate lower, perhaps by powers of ten. It's the forward rate alone, in the high-pressure limit, so a small molecule at a reactor's pressure can be far slower, and a surface far faster. The rates aren't checked against measurements, and an error of 10 kJ/mol changes one 8-fold at 300 °C. The methods share their entropies, whose error can be tenfold too, and isn't in the spread.", "200 °C": {"log10_of_the_rate_per_s": {"ωB97M-V": -0.2, "PBE0-D3(BJ)": -1.1, "r²SCAN-D4": 0.1, "ωB97M(2)": -1.5, "CCSD(T)": -0.4}, "spread_across_methods_in_powers_of_ten": 1.5, "in_ωB97M-V": {"set_by": "the products' parting", "ΔH_kJ_per_mol": 160, "log10_of_the_prefactor_of_exp(−ΔH/RT)_per_s": 17.5}}, "300 °C": {"log10_of_the_rate_per_s": {"ωB97M-V": 2.9, "PBE0-D3(BJ)": 2.2, "r²SCAN-D4": 3.2, "ωB97M(2)": 1.9, "CCSD(T)": 2.8}, "spread_across_methods_in_powers_of_ten": 1.3, "in_ωB97M-V": {"set_by": "the products' parting", "ΔH_kJ_per_mol": 159, "log10_of_the_prefactor_of_exp(−ΔH/RT)_per_s": 17.4}}, "400 °C": {"log10_of_the_rate_per_s": {"ωB97M-V": 5.1, "PBE0-D3(BJ)": 4.5, "r²SCAN-D4": 5.3, "ωB97M(2)": 4.2, "CCSD(T)": 5.0}, "spread_across_methods_in_powers_of_ten": 1.1, "in_ωB97M-V": {"set_by": "the products' parting", "ΔH_kJ_per_mol": 157, "log10_of_the_prefactor_of_exp(−ΔH/RT)_per_s": 17.3}}}, "species": [{"species": "W(CO)5(PH3)", "name": "pentacarbonyl(phosphine)tungsten", "formula": "C5H3O5PW", "spin": "singlet", "spins_tried": ["singlet", "triplet", "quintet"], "starts_relaxed": {"by the learned potential": 28, "by DFT, until clearly higher": 3}, "in_PBE0-D3(BJ)": {"bonds_to_the_centre": [{"ligand": "CO", "count": 4, "distances_Å": {"W–C": 2.038}, "bond_order": 0.86, "relaxed_force_constant_N_per_m": 251, "ligand's_intrinsic_charge_e": -0.08}, {"ligand": "CO", "count": 1, "distances_Å": {"W–C": 2.005}, "bond_order": 0.95, "relaxed_force_constant_N_per_m": 288, "ligand's_intrinsic_charge_e": -0.05}, {"ligand": "PH3", "count": 1, "distances_Å": {"W–P": 2.474}, "bond_order": 0.51, "relaxed_force_constant_N_per_m": 144, "ligand's_intrinsic_charge_e": 0.24}], "angles_degrees": {"C–W–C": [90, 179], "C–W–P": [89, 90, 180]}, "centre's_charge_e": {"intrinsic": 0.11, "Bader": 1.43}, "dipole_moment_D": 4.0, "highest_filled_level_eV": -6.71, "orbital_gap_eV": 4.93, "zero_point_energy_kJ_per_mol": 182.4, "entropy_at_298_K_J_per_mol_K": 508, "strongest_harmonic_infrared_bands_[cm⁻¹,km/mol]": [[608, 141], [1040, 191], [2063, 4540], [2071, 1017], [2181, 170]], "atoms_Å": "W 0.000 0.000 0.000; C -0.574 0.581 1.868; O -0.893 0.907 2.913; C 0.554 -0.587 -1.872; O 0.857 -0.918 -2.921; C 0.464 -1.850 0.720; O 0.720 -2.886 1.124; C 1.870 0.623 0.368; O 2.935 0.979 0.578; C -0.484 1.844 -0.721; O -0.756 2.877 -1.122; P -2.313 -0.760 -0.444; H -2.674 -1.230 -1.725; H -3.388 0.139 -0.272; H -2.854 -1.831 0.300"}}, {"species": "W(CO)5", "name": "pentacarbonyltungsten", "formula": "C5O5W", "spin": "singlet", "spins_tried": ["singlet", "triplet", "quintet"], "starts_relaxed": {"by the learned potential": 42, "by DFT, until clearly higher": 4}, "in_PBE0-D3(BJ)": {"bonds_to_the_centre": [{"ligand": "CO", "count": 4, "distances_Å": {"W–C": 2.04}, "bond_order": 0.85, "relaxed_force_constant_N_per_m": 238, "ligand's_intrinsic_charge_e": -0.05}, {"ligand": "CO", "count": 1, "distances_Å": {"W–C": 1.928}, "bond_order": 1.28, "relaxed_force_constant_N_per_m": 385, "ligand's_intrinsic_charge_e": -0.04}], "angles_degrees": {"C–W–C": [89, 90, 178, 179]}, "centre's_charge_e": {"intrinsic": 0.23, "Bader": 1.46}, "dipole_moment_D": 2.82, "highest_filled_level_eV": -6.98, "orbital_gap_eV": 3.47, "zero_point_energy_kJ_per_mol": 109.6, "entropy_at_298_K_J_per_mol_K": 443, "strongest_harmonic_infrared_bands_[cm⁻¹,km/mol]": [[397, 120], [589, 36], [621, 58], [2041, 1027], [2072, 4832]], "atoms_Å": "W 0.000 0.000 0.000; C 0.939 -1.096 -1.442; O 1.513 -1.698 -2.220; C -0.891 1.103 1.466; O -1.339 1.726 2.309; C 1.702 0.277 0.862; O 2.717 0.443 1.375; C -0.261 -1.689 1.114; O -0.358 -2.623 1.759; C 0.305 1.697 -1.091; O 0.524 2.650 -1.675"}}, {"species": "PH3", "name": "phosphine", "formula": "H3P", "smiles": "P", "spin": "singlet"}], "run_times": ["search over shapes, conformers and spins, with the learned potential OrbMol-v2, 3 runs (4 to 15 atoms): 8 to 158 s each on 4 vCPUs (AMD EPYC, Intel Xeon).", "PBE0-D3(BJ) relaxations and vibrations, in the DFT code, 2 runs (11 to 15 atoms): 1,379 to 1,571 s each on 8 vCPUs (AMD EPYC).", "single points in four functionals, with PBE0's charges and bond orders, in the DFT code, 2 runs (11 to 15 atoms): 186 to 210 s each on 8 vCPUs (AMD EPYC).", "PBE0-D3(BJ) relaxations and vibrations, in the DFT code (4 atoms): 8 s on 4 vCPUs (AMD EPYC).", "single points in four functionals, with PBE0's charges and bond orders, in the DFT code (4 atoms): 8 s on 4 vCPUs (AMD EPYC).", "PBE0 single points without and with spin–orbit coupling, in the DFT code, 2 runs (11 to 15 atoms): 8 to 26 s each on 8 vCPUs (AMD EPYC).", "CCSD(T) in a triple-zeta basis, and MP2 in a quadruple-zeta one, in the DFT code (15 atoms): 34 s on one H200.", "CCSD(T) in a triple-zeta basis, and MP2 in a quadruple-zeta one, in the DFT code (11 atoms): 418 s on 16 vCPUs (AMD EPYC).", "PBE0 single points without and with spin–orbit coupling, in the DFT code (4 atoms): 3 s on 4 vCPUs (AMD EPYC).", "CCSD(T) in a triple-zeta basis, and MP2 in a quadruple-zeta one, in the DFT code (4 atoms): 4 s on 4 vCPUs (AMD EPYC).", "PBE0-D3(BJ) single points of the two unrelaxed fragments, in the DFT code (11 atoms): 22 s on 8 vCPUs (Intel Xeon)."]}